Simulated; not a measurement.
{"property": "core-level binding energies and their shifts (XPS)", "surface": "β-Si₃N₄(0001) with 6.0 NH₂ and 6.0 NH per nm²", "species": "Ti(OMe)4 (tetramethoxotitanium), adsorbed whole. Its Ti is bonded to 1 N of the surface. It accepts 2 hydrogen bonds.", "structure_from": "r²SCAN+rVV10 in our DFT code relaxed it, after a search with a learned potential. It's the lowest structure found in which the adsorbate stays whole, and its reactions, which may lead lower, weren't searched for. In that functional it lies at -1.00 eV from the clean slab and the free adsorbate.", "series": ["Core levels after adsorption of compounds of Ti on β-Si₃N₄(0001) with 6.0 NH₂ and 6.0 NH per nm², changing the ligands", "Core levels after adsorption of Ti(OMe)4 on the metals, nitrides and oxides that meet in selective deposition, changing the surface"], "slab": "The slab was cut from the bulk crystal, with five atomic planes. Its lowest layers are held at the bulk's places, and their cut bonds are capped with H. Its top was annealed with the learned potential PET-MAD-S 1.6, and r²SCAN+rVV10 then chose among several forms. Here its cell has 45 Si, 69 N, 57 H, Ti, 4 C and 4 O in all, on 1.50 nm², which makes 0.67 of the added species per nm². The crystal's own narrow channels run straight through the slab, to its held back.", "definition": "A binding energy is the energy that takes one electron out of that atom's core shell, with the other electrons relaxed and the nuclei held, as in the main line of an X-ray photoelectron spectrum (XPS). It counts from the clean face's vacuum level, with the substrate's own lines held where they are on the clean face, as spectra are aligned in practice. A measured spectrum counts from the sample's Fermi level, and so lies several eV lower, so it's the distances between the lines here, the substrate's included, that compare with one. A shift is this line less the other, so that a positive one is a higher binding energy. Its initial-state part is the change in the depth of the shell's Kohn–Sham level without a hole, and its final-state part is the rest, which is negative where the hole is better screened. Satellites, multiplets and vibrations are left out.", "method": "Plane-wave PAW DFT in VASP 6.6.1, in r²SCAN, HSE06 and PBEsol, all on that one structure, with a cutoff of 450 eV, real-space projectors, Gaussian smearing of 0.05 eV, the Γ point, and the Coulomb kernel cut off across the vacuum. The PAW files are Si_GW, N_GW, H, Ti_sv, C and O. Each energy is the difference of two self-consistent total energies, with and without the hole (ΔSCF). The hole is spherical and has no spin, and the rest of the core is frozen. The runs have no spin. The electron leaves the slab. Our own classical correction turns the thin slab, with a hole in every cell, into a thick solid with one hole. It treats the hole as a charge in a layered dielectric (after Komsa and Pasquarello, Phys. Rev. Lett. 110, 095505, 2013), whose permittivity is the slab's own answer to a field in r²SCAN. With a hole the bands' fillings are held, with few or no empty bands, so VASP's warnings of too few bands and of their order are expected. The energy is minimised until a step gains under 3 meV, or for at most 16 steps (twice, if those still gain over 30), in PBEsol from the ground state's orbitals, and then in each other functional from the last one's. That aims at the state which grows out of the ground state, though where the hole pulls an empty level down, electrons can drift into it. Charges are Bader's, from critic2, and count the hole's own. They're only a rough guide to a shift, since a hole makes its atom's basin swell, and the border between two atoms of one element moves easily. So a species' gain of Bader electrons overstates what the hole draws from the slab, most of all where its atom is bonded to the surface. A bond here is a distance within about 0.4 Å of the sum of two covalent radii.", "scale": "The calculation gives only differences, so each functional is made to match one measured line of each element, which no shift depends on: Ti 2p3/2 at 453.8 eV from the Fermi level in titanium (as given by the X-Ray Data Booklet), with HSE06 made to match r²SCAN on TiCl4 gas instead; O 1s at 539.9 eV in H2O gas (as given by Ozaki et al., 2016); C 1s at 290.84 eV in CH4 gas (as given by Wang and Chong, 2025); N 1s at 405.52 eV in NH3 gas (as given by Jana and Herbert, 2023); Si 2p3/2 at 107.1 eV in SiH4 gas (our estimate from the 107.3 eV that Ozaki et al., 2016 give for Si 2p, which we take for the doublet's centre). ", "known_errors": "Our lab check was on OH, water and small molecules on oxides, half of them on TiO₂. r²SCAN missed 14 measured shifts between two lines of one element in one sample by 0.30 eV on average, or 11% of their mean size (HSE06 by 0.31 eV and PBEsol by 0.29 eV), and by 1.1 at most, and had the right sign in 14 of the 14 of 0.2 eV or more. It missed 4 distances between lines of unlike elements by 0.34 eV on average, or 0.16% (HSE06 by 0.26 eV and PBEsol by 0.53 eV), and by 0.5 at most. That met our own marks. It had no case like this one, with such a species on this sort of substrate, so these values' errors may be larger. A transition metal's own line in a compound is less sure: r²SCAN missed 6 measured shifts of Ti, Cr, Fe and Co between gases by 0.45 eV on average, or 18% (HSE06 by 0.30 eV). The scale of Ti is set in a metallic crystal, and carries over to other materials less well. On such scales r²SCAN's binding energies of gases were off from measurements by -0.1 to +0.1 eV for Sn, -1.2 to -0.3 eV for Ti, -1.1 to -0.3 eV for Cr, +0.3 to +0.4 eV for Fe and +0.2 to +0.9 eV for Co (at most 0.3%), and no other element was tested. A distance between such a line and another element's has that error too, and shifts between like compounds should be surer. On the molecules by which we chose the PAW files, r²SCAN's shifts differed on average from those of all-electron PySCF, whose whole core relaxes, by 0.09 eV for Ti (3%; 3 molecules; 0.10 eV in the final-state part alone), 0.03 eV for O (2%; 8 molecules; 0.05 eV in the final-state part alone), 0.05 eV for C (1%; 10 molecules; 0.03 eV in the final-state part alone), 0.04 eV for N (1%; 8 molecules; 0.02 eV in the final-state part alone) and 0.18 eV for Si (7%; 6 molecules; 0.11 eV in the final-state part alone). In tests on a few insulators and semiconductors, a line moved by 0.03 eV on average and 0.16 at most with the holes twice as far apart, at the same coverage (21 holes, in PBEsol); by 0.03 eV on average and 0.10 at most with a thicker slab (9 holes, in PBEsol); by 0.01 eV on average and 0.08 at most with a finer k-mesh (15 holes, in PBEsol); by 0.03 eV on average and 0.13 at most with a cutoff of 600 eV and exact projectors (9 holes, in r²SCAN). Between our thin slabs of one compound, the distance of the substrate's own lines from each other varies by up to about 0.4 eV (0.7 in SrTiO₃). No shift of a surface species from a free molecule was checked against measurements, and such a one also has the error of the face's vacuum level. The lines are for this coverage, and include the field of the species in the other cells. In three PBEsol tests outside metals, a quarter of the coverage moved a line by 0.14 to 0.37 eV, or 14 to 27% of the species' change to the vacuum level. A line also depends on its structure: bonds 0.02 Å shorter moved one molecule's Hf 4f by 0.22 eV.", "substrate": {"about": "Its own lines are of a hole on one atom near the clean slab's middle, which is only 4 Å under its outermost atoms, moved by their initial-state shifts to the mean of that element's atoms there.", "binding_energy_eV": {"Si 2p3/2": {"r²SCAN": 104.67, "HSE06": 104.68, "PBEsol": 104.55}, "N 1s": {"r²SCAN": 400.42, "HSE06": 400.44, "PBEsol": 400.55}}, "standard_deviation_of_those_atoms'_levels_in_r²SCAN_eV": {"Si": 0.05, "N": 0.1}, "electronic_permittivity_in_the_slab's_middle_in_r²SCAN": 4.1, "change_of_the_vacuum_level_from_the_clean_face's_in_r²SCAN_eV": 0.24}, "lines": [{"line": "Ti 2p3/2", "atom": "Ti1", "which_is": "Ti in Ti(OMe)4, bonded to 4 O, and to N of the surface", "atoms_like_it_with_itself": 1, "bond_lengths_ang": {"O": [1.83, 1.83, 1.86, 1.87], "surface N": [2.27]}, "height_over_the_clean_face's_outermost_heavy_atom_ang": 2.2, "rerun": "So r²SCAN and HSE06 were run again from r²SCAN's own ground state, which stops sooner, with less of that transfer, and those are the values here. Where a transfer is real, the first value may be the better one. PBEsol's correction for the images takes the new dipole too. At first r²SCAN gave 461.05 eV.", "doubt": "Its energy was slow to settle, probably as electrons drifted into a level that the hole pulls down. So every functional's value may include some or all of that transfer, and a measured line may be split, or lie higher. ", "binding_energy_eV": {"r²SCAN": 461.34, "HSE06": 461.53, "PBEsol": 460.96}, "shifts": [{"from": "free Ti(OMe)4's Ti bonded to 4 O", "eV": {"r²SCAN": -1.31, "HSE06": -1.3, "PBEsol": -1.35}, "initial-state_part_in_r²SCAN_eV": -0.23, "final-state_part_in_r²SCAN_eV": -1.08}], "in_r²SCAN": {"bader_charge_without_and_with_the_hole_e": [2.26, 2.02], "species'_gain_of_bader_electrons_with_the_hole": 0.25, "correction_for_the_hole's_images_already_included_eV": 2.49}}, {"line": "O 1s", "atom": "O2", "which_is": "O in Ti(OMe)4, bonded to C and Ti", "atoms_like_it_with_itself": 4, "bond_lengths_ang": {"C": [1.41], "Ti": [1.87]}, "hydrogen_bonds": ["accepted from N, 2.01 Å from the H"], "height_over_the_clean_face's_outermost_heavy_atom_ang": 1.6, "binding_energy_eV": {"r²SCAN": 535.25, "HSE06": 535.24, "PBEsol": 535.35}, "shifts": [{"from": "free Ti(OMe)4's O bonded to C and Ti", "eV": {"r²SCAN": -1.65, "HSE06": -1.68, "PBEsol": -1.65}, "initial-state_part_in_r²SCAN_eV": -0.65, "final-state_part_in_r²SCAN_eV": -1.0}], "in_r²SCAN": {"bader_charge_without_and_with_the_hole_e": [-1.18, -0.71], "species'_gain_of_bader_electrons_with_the_hole": 0.1, "range_of_the_like_atoms'_initial-state_shifts_from_this_one_eV": [-0.03, 0.06], "correction_for_the_hole's_images_already_included_eV": 2.45}}, {"line": "C 1s", "atom": "C3", "which_is": "C in Ti(OMe)4, bonded to 3 H and O", "atoms_like_it_with_itself": 4, "bond_lengths_ang": {"H": [1.1, 1.1, 1.1], "O": [1.4]}, "height_over_the_clean_face's_outermost_heavy_atom_ang": 3.5, "binding_energy_eV": {"r²SCAN": 290.64, "HSE06": 290.66, "PBEsol": 290.58}, "shifts": [{"from": "free Ti(OMe)4's C bonded to 3 H and O", "eV": {"r²SCAN": -1.31, "HSE06": -1.33, "PBEsol": -1.31}, "initial-state_part_in_r²SCAN_eV": -0.51, "final-state_part_in_r²SCAN_eV": -0.8}], "in_r²SCAN": {"bader_charge_without_and_with_the_hole_e": [0.56, -0.54], "species'_gain_of_bader_electrons_with_the_hole": 0.07, "range_of_the_like_atoms'_initial-state_shifts_from_this_one_eV": [-0.06, 0.1], "correction_for_the_hole's_images_already_included_eV": 2.62}}, {"line": "N 1s", "atom": "N4", "which_is": "surface N bonded to 2 H and Si, and to Ti of the species", "atoms_like_it_with_itself": 1, "bond_lengths_ang": {"H": [1.02, 1.02], "Si": [1.77], "species Ti": [2.27]}, "hydrogen_bonds": ["donated to N, 2.10 Å from the H"], "height_over_the_clean_face's_outermost_heavy_atom_ang": 0.0, "binding_energy_eV": {"r²SCAN": 402.34, "HSE06": 402.42, "PBEsol": 402.31}, "shifts": [{"from": "the substrate's own line", "eV": {"r²SCAN": 1.92, "HSE06": 1.98, "PBEsol": 1.75}, "initial-state_part_in_r²SCAN_eV": 1.24, "final-state_part_in_r²SCAN_eV": 0.68}], "in_r²SCAN": {"bader_charge_without_and_with_the_hole_e": [-1.63, -1.46], "correction_for_the_hole's_images_already_included_eV": 2.22}}], "agreement_of_the_functionals": {"shifts_whose_sign_they_agree_on": 4, "shifts_whose_sign_they_disagree_on": 0, "their_mean_span": "0.08 eV, or 5% of the shifts' mean size"}, "clean_face's_top_atoms'_binding_energies_in_r²SCAN_eV": ["N bonded to 2 H and Si, 0.0 Å deep: 402.16", "N bonded to H and 2 Si, 1.5 Å deep: 400.95", "N bonded to 3 Si, 1.2 Å deep: 400.59", "N bonded to 3 Si, 2.9 Å deep: 400.64"], "structure": {"about": "In Å, with z along the outward normal. The atoms with lines are numbered, and the rest of the species and the slab's nearest atoms follow.", "cell_ang": [[13.158, 0.0, 0.0], [-6.579, 11.395, 0.0], [0.0, 0.0, 25.0]], "atoms": ["Ti1 0.00 0.00 0.00", "O2 -1.57 0.85 -0.57", "C3 -0.21 -2.68 1.30", "N4 0.37 -0.50 -2.18", "C 0.00 1.48 2.61", "O -0.21 0.37 1.78", "H -0.95 1.98 2.83", "H 0.45 1.16 3.56", "H 0.67 2.21 2.13", "C 2.79 0.69 0.59", "O 1.62 0.91 -0.14", "H 3.47 1.54 0.46", "H 3.31 -0.22 0.26", "H 2.58 0.59 1.67", "O -0.02 -1.81 0.22", "H -1.13 -3.26 1.17", "H -0.29 -2.12 2.24", "H 0.63 -3.37 1.39", "C -2.63 1.35 0.21", "H -3.53 1.42 -0.42", "H -2.40 2.36 0.58", "H -2.84 0.71 1.07", "H 0.00 -1.45 -2.32", "H 1.37 -0.64 -2.13", "Si -0.03 0.42 -3.63", "H -1.29 2.59 -1.51", "H 2.28 2.72 -1.35", "H -2.87 -0.50 -1.94", "H -2.11 1.12 -2.93", "H -4.36 -0.96 -1.36", "H 4.82 0.43 -1.87", "N -3.83 -0.69 -2.18", "H -0.88 -4.43 -1.34", "N -1.72 0.57 -3.69", "H 1.39 -2.97 -3.03", "N 0.63 1.99 -3.47", "N 0.62 -2.90 -3.70", "N 0.40 -0.43 -5.08", "H 3.15 0.14 -2.85", "H 5.66 -0.90 -1.39", "N -1.30 3.40 -2.13", "H 3.72 3.31 -2.00", "N 5.18 -0.46 -2.17", "H -2.12 3.97 -2.03", "H -5.22 0.87 -3.01", "N 2.75 3.09 -2.17"]}, "run_times": ["the ground state of a slab in VASP, in PBEsol and then r²SCAN and then HSE06, with its answer to a field (180 atoms): 2,395 s on 16 vCPUs (AMD EPYC).", "a core hole of a slab in VASP, in PBEsol and then r²SCAN and then HSE06, 4 runs (180 atoms): 994 to 2,130 s each on 16 vCPUs (AMD EPYC, Intel Xeon).", "a core hole of a slab in VASP, in r²SCAN and then HSE06 (180 atoms): 1,492 s on 16 vCPUs (AMD EPYC)."]}